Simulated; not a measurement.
{"formula": "TiO2", "space_group": "I4_1/amd", "property": "point defect", "of": {"defect": "Cl on O's site"}, "method": {"name": "r²SCAN supercell at one k-point, searched from several starting structures in PBEsol, relaxed in VASP, given its energies by single points in our DFT code, corrected for its size, and set against HSE06's band edges, with VASP's changes of energy in a larger supercell of 144 atoms", "program": "VASP 6.6.1 for the supercells' structures, with our DFT code for their energies, our DFT code for the band edges and the permittivity, and pydefect 0.10.1 for the correction", "known_error": "Twenty donors' levels were 0.15 eV from measured ones on average, but the seven deeper than 0.1 eV were 0.4 off and the worst 1.4; formation energies were 0.5 eV off for Schottky and Frenkel pairs, nearly all in halides, and a like calculation of neutral oxygen vacancies was 0.8 eV off; those tests had no larger supercell. All those tests but the oxygen vacancies' had VASP's energies for the supercells, and not our DFT code's. The cells weren't relaxed again in our DFT code, which would usually change the energies only slightly."}, "notes": ["Charges from +1 to −1 were calculated, in a supercell of 72 atoms whose images lie 9.6 Å apart. There, at one mean-value k-point, away from Γ, VASP relaxed eight defect structures with PBEsol, and then, with r²SCAN, the best at each charge that the defect held. A relaxation stops, often at its first step in the second functional, once it is predicted to gain under 4 meV more in the first or 8 meV in the second, and that gain is counted. One that runs out of steps may have up to 50 meV left. The size correction (after Kumagai and Oba) uses a static permittivity of 27 to 57 by axis.", "Only the nearest neighbours are listed, so longer bonds may be left out. In such a compound of Ti, HSE06's gap may be too wide as well as too narrow, and the levels' depths err with it. The edges' error also passes into the formation energies of charged states, and of those with a shallow or localised carrier.", "The remaining notes are on the crystal's structure and ground state.", "The gap in r²SCAN is typically 20 to 30% too narrow, by our tests."], "structure": {"origin_choice": 2, "cell": {"a": 3.778, "c": 9.583}, "sites": [["Ti", "4a", 0, 0.75, 0.125], ["O", "8e", 0, 0.25, 0.0823]], "relaxed_in": "r²SCAN", "starting_structure": "a measured one from the Crystallography Open Database"}, "values": {"host_band_gap_eV": 3.64, "stable_charges": [1, 0], "further_charges_may_be_stable": true, "transition_levels": [{"charges": "+1/0", "above_valence_band_eV": 3.63, "below_conduction_band_eV": 0.0, "kind": "shallow donor"}], "formation_energy_with_fermi_level_at_valence_band_top_eV": {"+1": -1.75, "0": 1.89}, "formation_energy_with_fermi_level_in_mid_gap_eV": 0.07, "growth_for_these_energies": {"favours_the_defect": "most", "chemical_potentials_from_elements_at_0_K_eV": {"Cl": -1.9, "O": -4.0}, "in_equilibrium_with": ["solid TiOCl from our own calculations"]}}, "ground_state": {"method": "r²SCAN", "program": "our DFT code", "energy_above_hull_meV_per_atom": 0, "magnetic_order": "none"}, "notes_on_the_results": {"notes": ["Aligned by the mean electrostatic potential, HSE06's valence-band top lies 0.63 eV below r²SCAN's, and its conduction-band bottom 0.49 eV above r²SCAN's, whose gap is 2.51 eV with the supercell's settings. Unless it is said below, a deep level stays put while those edges move, so its depth changes by that edge's shift.", "The formation energies and levels are from single points in our DFT code with r²SCAN, at the same k-point, on the structures that VASP relaxed: the perfect cell's and the defect's at a charge of +1. The elements' energies are our DFT code's too, as the chemical potentials are. The structures, the spins, the orbitals that decide which states count, the band masses and the changes in the larger supercell are VASP's. So are r²SCAN's own gap and band edges above.", "With r²SCAN, VASP also relaxed the states that are stable or nearly so in a larger supercell, of 144 atoms whose images lie 12.2 Å apart, and corrected them likewise. That changed their energies by +0.03 eV at +1. The results include those changes, while the structures and any other state's energy are the first cell's. Counting from the valence-band top, the first cell alone gave (+1/0) shallow, under 0.01 eV from the conduction-band bottom by a hydrogen-like model.", "The level (+1/0) is shallow: no deeper state of its electron was found by a search that began in PBEsol, and a hydrogen-like model with a calculated band mass of 0.63 free-electron masses binds it by under 0.01 eV.", "At a charge of +1, it has 3 Ti at 2.27 to 2.44 Å and 2 O at 2.67 Å, where O had 3 Ti at 1.93 to 1.99 Å and 2 O at 2.46 Å, and lies 0.4 Å off the site.", "At a charge of −1 each of the search's usual starting structures that settled in PBEsol left the extra electrons in its conduction band, which lies too low, or just below it, in an orbital that reaches far from the defect. In the perfect supercell, the best of nine other k-points puts the lowest empty level 0.21 eV higher than the usual one does. So four distorted starting structures were relaxed again at that k-point, whose total energies can't be set against the usual one's. None gave a settled structure with those electrons localised below the usual k-point's conduction band. A DX centre isn't ruled out.", "Cl₂ and O₂ are taken as no richer than at 1000 K and 1 bar, and all else is at 0 K. With the Fermi level less than 1.75 eV above the valence-band top its energy is below zero, so it would form until it had pushed the Fermi level back."]}, "run_times": {"this_property": ["Our DFT code, r²SCAN single point, 3 runs: from 3 s (6 atoms, 147 k-points) to 20 s (72 atoms, 1 k-point) on 4 vCPUs, summing to 39 s.", "Our DFT code, HSE06 single point with band energies (6 atoms, 147 k-points, bands at 5 k-points): 23 s on 16 vCPUs (AMD EPYC).", "Our DFT code, r²SCAN single point with band energies (6 atoms, 243 k-points, bands at 4 k-points): 7 s on 4 vCPUs (AMD EPYC).", "Our DFT code, r²SCAN DFPT Γ-point phonons, permittivity and Born charges with their ground state (6 atoms, 200 k-points, further k-points of its own for the field's response): 23 s on 4 vCPUs (Intel Xeon).", "pydefect, finite-size charge corrections, 12 runs: 2 to 3 s each on 4 vCPUs, summing to 31 s.", "Its runs, timed or not, include those on the perfect crystal, and any on an element, but not those behind its hull of competing phases."]}}